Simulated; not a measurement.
{"formula": "Tc", "space_group": "P6_3/mmc", "property": "the elastic constants, and the bulk, shear and Young's moduli", "method": {"name": "small strains, starting from the crystal as relaxed in r²SCAN", "program": "our DFT code", "run_in": "r²SCAN", "as_run": ["Our DFT code strained the relaxed crystal, in r²SCAN."], "in_general": "The cell is strained slightly along each independent direction, its atoms are relaxed, and the elastic constants are read from the stresses, in the ground state's own method and magnetic order. The moduli are Hill's means for a dense polycrystal at 0 K. They say how a perfect crystal gives at first, and nothing of when it yields or breaks. Our DFT code, VASP or ABINIT gives the forces and stresses, and our own scripts fit the constants to them. Outside our DFT code they also relax the atoms, and they correct VASP's stress for its cutoff."}, "notes": ["Our DFT code strained the relaxed crystal, in r²SCAN."], "structure": {"cell": {"a": 2.736, "c": 4.38}, "sites": [["Tc", "2c", "1/3", "2/3", 0.25]], "relaxed_in": "r²SCAN", "starting_structure": "a measured one from the Crystallography Open Database"}, "values": {"bulk_modulus_in_GPa": 319, "shear_modulus_in_GPa": 131, "Young's_modulus_in_GPa": 346}, "notes_on_the_results": {"notes": ["Elastic constants in GPa (atoms relaxed under strains of about 2%, x along a and y in the plane of a and b): C₁₁ = 507, C₁₂ = 254, C₁₃ = 193, C₃₃ = 575, C₄₄ = 113.", "A polycrystal, by Hill's mean: bulk modulus 319 GPa, shear modulus 131 GPa, Young's modulus 346 GPa, Poisson's ratio 0.32."]}, "run_times": {"this_calculation": ["Our DFT code, r²SCAN relaxation in a fixed cell for the elastic constants, 4 runs (2 atoms, 17,100 k-points): from 4 s (1 step) to 2.0 min (10 steps) on 16 vCPUs, summing to 3.5 min."]}}